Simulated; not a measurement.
{"formula": "AgCd2GaS4", "space_group": "Pmn2_1", "property": "relaxed structure and ground state", "method": {"name": "vdW-DF2", "program": "VASP 6.6.1", "in_general": "The crystal is relaxed with density functional theory in VASP, a plane-wave PAW code, using vdW-DF2, a nonlocal van der Waals functional, with spin. DFT starts from a learned potential's guess (PET-MAD or PET-OMat) where that lies near the starting structure, and from the starting structure too where the guess goes far. A few collinear magnetic orders are tried wherever a moment survives, and the relaxation keeps the starting symmetry unless such an order lowers it. All this is at 0 K, for perfectly ordered crystals, without zero-point energy, spin–orbit coupling or a Hubbard U. VASP gives the energies, forces and stresses, and our own optimiser moves the atoms and the cell, with the stress corrected for the finite cutoff."}, "values": {"volume_Å3_per_atom": 26.06, "density_g_per_cm3": 4.23, "formation_energy_eV_per_atom": -0.639, "band_gap_eV": 0.66, "least_direct_gap_eV": 0.66, "magnetic_order": "none"}, "structure": {"cell": {"a": 8.468, "b": 7.161, "c": 6.876}, "sites": [["Ag", "2a", 0, 0.1597, 0], ["Cd", "4b", 0.2476, 0.3248, 0.4977], ["Ga", "2a", 0, 0.8217, 0.5012], ["S", "2a", 0, 0.134, 0.6127], ["S", "2a", 0, 0.8176, 0.1578], ["S", "4b", 0.2312, 0.6745, 0.6156]], "relaxed_in": "vdW-DF2", "starting_structure": "a measured one from the Crystallography Open Database", "before_relaxation": {"space_group": "Pmn2_1", "cell": {"a": 8.139, "b": 6.939, "c": 6.601}, "sites": [["Ag", "2a", 0, 0.161, 0], ["Cd", "4b", 0.2477, 0.3264, 0.4972], ["Ga", "2a", 0, 0.8257, 0.5002], ["S", "2a", 0, 0.1394, 0.6132], ["S", "2a", 0, 0.8222, 0.1461], ["S", "4b", 0.2357, 0.6725, 0.6132]]}}, "measured": ["Measured at an unlisted temperature: a = 8.139 Å, b = 6.939 Å and c = 6.601 Å (Pervukhina et al., Acta Crystallographica E, 2005; COD 2205826). The relaxed volume is 11.8% larger. In the measured cell, the relaxed fractional coordinates put every atom within 0.07 Å of its measured place."], "notes_on_the_results": {"notes": ["Relaxed AgCd₂GaS₄: space group Pmn2_1, 16 atoms in the primitive cell, 26.06 Å³ per atom, 4.23 g/cm³", "Neighbours: Ag has 4 S (1 at 2.67, 1 at 2.68 and 2 at 2.69 Å) [AgS₄ tetrahedron, angles 107 to 116°]. Cd has 4 S at 2.61 to 2.64 Å [CdS₄ tetrahedron]. Ga has 4 S at 2.36 Å [GaS₄ tetrahedron]. S1 has 1 Ga at 2.36 Å, 2 Cd at 2.62 Å and 1 Ag at 2.67 Å. S2 has 1 Ga at 2.36 Å, 2 Cd at 2.61 Å and 1 Ag at 2.68 Å. S3 has 1 Ga at 2.36 Å, 2 Cd at 2.63 and 2.64 Å and 1 Ag at 2.69 Å.", "Formation energy: −0.639 eV per atom, from fcc Ag (space group Fm-3m), hcp Cd (space group P6_3/mmc), α-Ga (space group Cmce) and orthorhombic S₈ (space group Fddd).", "Magnetism: no moments survive from a start with parallel spins.", "Band gap (vdW-DF2): 0.66 eV, direct, at Γ."]}, "run_times": {"this_calculation": ["VASP, vdW-DF2 single point, 3 runs (16 atoms): from 90 s (3×3×3 k-mesh, spin-polarised, light settings) to 2.6 min (54 k-points) on 32 vCPUs, summing to 6.0 min.", "The learned potential PET-OMat, finite-difference Hessian to precondition DFT's relaxation (16 atoms): 10 s on 4 vCPUs (AMD EPYC).", "VASP, vdW-DF2 relaxation (16 atoms, 36 k-points, 3 steps): 3.7 min on 32 vCPUs (AMD EPYC).", "VASP, vdW-DF2 single point with band energies (16 atoms, 54 k-points, bands at 67 k-points): 4.1 min on 32 vCPUs (AMD EPYC).", "Together these used 7.3 vCPU-hours."]}}